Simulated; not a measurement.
{"formula": "Sr2AgIn3Sn4", "space_group": "P-4m2", "property": "relaxed structure and formation energy", "method": {"name": "r²SCAN", "program": "dft", "known_error": "On alloys and other crystals with few anions or none in our tests, it missed measured formation enthalpies by 0.05 eV per atom and volumes by 1.5% on average. Its competing phases and elements may have used any of our builds. Put on one zero, their energies agreed within 0.13 meV per atom in nine of ten, but about one magnetic run in fifty ended in another state."}, "notes": ["A learned potential took the relaxation's first steps, and DFT finished it. No distortion of lower symmetry was looked for, except any that an order of spins or orbitals brings, so the crystal may be unstable against one.", "The values with spin–orbit coupling rest on a further run, with no atom moved. All the others leave it out.", "The hull is built from a list of measured and predicted phases of these elements, in the same method. Most of those were relaxed by a learned potential and then loosely by DFT, which in a few left the potential's cell as it was.", "In our tests the cohesive energies of 22 transition metals missed by 0.4 eV per atom on average, and a compound carries its elements' errors in proportion.", "The states at the Fermi level are averaged over about 0.1 eV.", "A label such as In1 counts that element's sites, in the structure's order.", "The formation energy is relative to fcc Sr (ferromagnetic in r²SCAN, unlike the real metal; the moments lower that metal by about 8 meV per Sr atom), fcc Ag, tetragonal In and grey Sn.", "Our list of phases has no other structure of this formula, so none was compared.", "r²SCAN puts grey tin, the reference for Sn, about 0.1 eV per atom too far below white tin, the metal (against the real difference in Mehl et al., arXiv:2010.07168). So a metal's formation energy can be about 0.1 eV too high for each Sn atom, as our fit to measured intermetallics also finds, with a wide scatter. That changes its energy above the hull only where elemental Sn is a competing phase."], "structure": {"cell": {"a": 5.095, "c": 11.361}, "sites": [["Sr", "2g", 0, 0.5, 0.2348], ["Ag", "1a", 0, 0, 0], ["In", "1b", 0.5, 0.5, 0], ["In", "2g", 0, 0.5, 0.6299], ["Sn", "1c", 0.5, 0.5, 0.5], ["Sn", "1d", 0, 0, 0.5], ["Sn", "2g", 0, 0.5, 0.8754]], "relaxed_in": "r²SCAN", "before_relaxation": {"source": "a calculated one from the Alexandria database", "space_group": "P-4m2", "cell": {"a": 5.082, "c": 11.675}, "sites": [["Sr", "2g", 0, 0.5, 0.2334], ["Ag", "1a", 0, 0, 0], ["In", "1b", 0.5, 0.5, 0], ["In", "2g", 0, 0.5, 0.6336], ["Sn", "1c", 0.5, 0.5, 0.5], ["Sn", "1d", 0, 0, 0.5], ["Sn", "2g", 0, 0.5, 0.8747]]}}, "values": {"formation_energy_eV_per_atom": -0.308, "energy_above_hull_meV_per_atom": 99, "cohesive_energy_eV_per_atom": 2.98, "band_gap_eV": 0.0, "states_at_fermi_level_per_eV_per_atom": 0.28, "unenhanced_sommerfeld_coefficient_mJ_per_K2_per_mol_of_atoms": 0.66, "density_g_per_cm3": 6.21, "volume_Å3_per_atom": 29.49, "magnetic_order": "none", "formation_energy_with_spin_orbit_eV_per_atom": -0.31, "band_gap_with_spin_orbit_eV": 0.0, "states_at_fermi_level_with_spin_orbit_per_eV_per_atom": 0.28, "dimensions_of_bonding": 3, "is_polar": false, "nearest_neighbours_Å": {"In–Sn": 2.79, "Ag–Sn": 2.91, "Sr–Ag": 3.69}, "neighbours": {"Sr": "2 Ag at 3.69 Å, 6 In (2 at 3.69 and 4 at 3.92 Å) and 8 Sn (4 at 3.81 and 4 at 3.95 Å) [1 more Sn at 4.08 Å]", "Ag": "4 Sn at 2.91 Å, 4 In at 3.60 Å and 4 Sr at 3.69 Å", "In1": "4 Sn at 2.91 Å, 4 Ag at 3.60 Å and 4 Sr at 3.69 Å", "In2": "5 Sn (1 at 2.79 and 4 at 2.94 Å) and 4 Sr at 3.92 Å", "Sn1 and Sn2": "4 In at 2.94 Å, 4 Sn at 3.60 Å and 4 Sr at 3.95 Å [distorted cuboctahedron]", "Sn3": "3 In (1 at 2.79 and 2 at 2.91 Å), 2 Ag at 2.91 Å and 4 Sr at 3.81 Å [1 more Sr at 4.08 Å]"}, "lowest_mixture_of_other_formulas": [{"formula": "SrAgIn2Sn", "space_group": "I4mm", "share_of_atoms": 0.5, "formation_energy_eV_per_atom": -0.435, "structure_is_by_analogy": true}, {"formula": "SrInSn", "space_group": "P6_3/mmc", "share_of_atoms": 0.3, "formation_energy_eV_per_atom": -0.633, "structure_is_by_analogy": true}, {"formula": "Sn", "share_of_atoms": 0.2}], "energy_above_that_mixture_meV_per_atom": 99}, "notes_on_the_results": {"notes": ["No moments survive from a start with parallel spins.", "Its electrons could fill whole bands, but these overlap the next by at least 1.45 eV."]}, "run_times": {"relaxation_and_ground_state": ["The learned potential PET-MAD, first guess at the structure, which DFT may not use (10 atoms): 10 s on 4 vCPUs (Intel Xeon).", "r²SCAN single point, 4 runs (10 atoms): from 16 s (100 k-points, spin-polarised, light settings) to 20 s (100 k-points, light settings) on 4 vCPUs, summing to 73 s.", "r²SCAN relaxation (10 atoms, 128 k-points, 4 steps): 9 s on 16 vCPUs (AMD EPYC).", "r²SCAN single point with band energies (10 atoms, 144 k-points, bands at 91 k-points): 13 s on 16 vCPUs (AMD EPYC).", "r²SCAN single point with density of states (10 atoms, 64 k-points, 512-point k-mesh for the density of states): 24 s on 4 vCPUs (AMD EPYC).", "r²SCAN+SOC single point with density of states (10 atoms, 64 k-points, 512-point k-mesh for the density of states): 65 s on 16 vCPUs (Intel Xeon).", "Together these used 30 vCPU-minutes."]}}